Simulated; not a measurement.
{"formula": "FeNbO3F", "space_group": "P2_1/m", "property": "lattice thermal conductivity", "of": {"temperature_K": 600}, "method": {"name": "the phonons' Boltzmann equation with three-phonon, four-phonon and isotope scattering but none by spins, and wave-like tunnelling between branches, on forces from r²SCAN+U", "program": "The DFT code, phono3py 4.13 and FourPhonon 1.3, with our own scripts for the force constants", "known_error": "In our tests near 300 K, some in PBEsol, crystals that were too anharmonic for this method or had imaginary modes came out at 0.3 to 4 times the measured value."}, "notes": ["The crystal is taken as perfectly ordered, and any mixing of its elements on one kind of site, as in a solid solution, would usually lower the conductivity, and greatly if their masses differ widely.", "The forces are those of the antiferromagnetic state that was calculated, at 0 K. Heat that the spins carry is left out, and so is their scattering of phonons. That scattering would lower the lattice's part, above all where the spins are disordered. In our test at 300 K, MnF₂, MnO and MnTe, and NiO and Fe₂O₃ with a U, came out at 0.7 to 1.4 times their measured conductivities, but Cr₂O₃ at 3.4 times.", "Wavevectors q are in the reciprocal axes of the conventional cell.", "The remaining notes are on the crystal's structure and ground state.", "In our tests on oxides, the gap in r²SCAN with a U missed measured ones by 0.5 eV on average, and was about as often too wide as too narrow.", "r²SCAN+U can choose the wrong magnetic order, or give one to a crystal that really has none."], "caution": "Some of these results are doubtful; see the notes after them.", "structure": {"cell": {"a": 6.462, "b": 3.692, "c": 6.758, "beta": 111.6}, "sites": [["Fe", "2e", 0.1399, 0.25, 0.1978], ["Nb", "2e", 0.3297, 0.25, 0.78], ["O", "2e", 0.0936, 0.25, 0.8852], ["O", "2e", 0.1884, 0.25, 0.4995], ["O", "2e", 0.581, 0.25, 0.1406], ["F", "2e", 0.6473, 0.25, 0.7534]], "relaxed_in": "r²SCAN+U (U = 2.5 eV on Fe)", "starting_structure": "a calculated one from the Open Quantum Materials Database"}, "values": {"conductivity_W_per_m_K": null}, "ground_state": {"method": "r²SCAN+U", "program": "dft", "energy_above_hull_meV_per_atom": 26, "magnetic_order": "antiferromagnetic"}, "notes_on_the_results": {"notes": ["The conductivity isn't settled, since at 600 K the calculated widths of its phonons are on average 13.0% of their frequencies, and we trust this perturbation theory only up to 8%. The fitted force constants give no imaginary phonon.", "The solution itself came to 1.83 W/(m K), as a mean over directions. That and the figures below may be far off, and count as no values. In our tests, crystals that were too anharmonic mostly came out at 0.4 to 0.9 times their measured conductivities, but CuI at 4 times. The force constants were fitted to the forces in 58 randomly displaced supercells, with Born charges found by perturbation theory with PBEsol+U, on the crystal as relaxed in that, with a U of 3.5 eV on Fe.", "By direction, the solution came to 1.42 W/(m K) along a, 2.03 along b and 2.08 along c, and its principal values are 1.36, 2.03 and 2.09. The lowest lies 5° from the normal to b and c.", "The heat capacity is 3.08 MJ/(m³ K). In displacements as large as classical thermal motion's, the cubic forces are 21% of the harmonic ones. The strongest bonds set that figure, which says little of a loosely held atom. Over all the modes, most of which carry little heat, the phonons' widths are on average 13.0% of their frequencies. Four-phonon collisions make 25% of the scattering of those that carry the heat.", "Half of the heat is carried by phonons below 74 cm⁻¹, and nine tenths below 730, in a spectrum that reaches 998 and whose widest gap runs from 817 to 896. Half is carried by free paths of over 2.8 nm, in modes that hold 1.1% of the heat capacity. Half is carried by phonons that are faster than 3.1 km/s, and half by those that live longer than 0.77 ps. These medians follow whichever modes still carry the heat, so more scattering can raise them.", "By frequency, in steps of 100 cm⁻¹ from zero, the shares of the heat are 57, 11, 4, 7, 3, 1, 5 and 7%, with 5% above 800. By branch, counted from the lowest at each wavevector, the first 6 carry 24, 19, 15, 2, 1 and 1%, and the other 30 together 38%.", "These are the 8 modes with the largest shares of the heat on this mesh of 637 wavevectors, each with its number of equivalent wavevectors, its frequency, speed and lifetime, and their joint share: branch 1 at q = (1/7, 0, 0), ×2, 21 cm⁻¹, 4.0 km/s, 17 ps, 4.1%; branch 1 at q = (0, 1/13, 0), ×2, 19 cm⁻¹, 2.9 km/s, 27 ps, 3.1%; branch 3 at q = (0, 0, 1/7), ×2, 57 cm⁻¹, 7.3 km/s, 3.6 ps, 2.8%; branch 3 at q = (1/7, 0, −1/7), ×2, 56 cm⁻¹, 6.4 km/s, 4.1 ps, 2.6%; branch 2 at q = (0, 0, 1/7), ×2, 20 cm⁻¹, 2.5 km/s, 25 ps, 2.3%; branch 1 at q = (0, 0, 1/7), ×2, 17 cm⁻¹, 2.3 km/s, 30 ps, 2.2%; branch 1 at q = (1/7, 1/13, 0), ×4, 27 cm⁻¹, 3.1 km/s, 8.9 ps, 2.1%; branch 3 at q = (1/7, 0, 0), ×2, 44 cm⁻¹, 5.7 km/s, 4.0 ps, 1.9%. The modes nearest Γ also stand for the longer waves that the mesh misses, so their shares, and those of the lowest frequencies, depend on the mesh. The four-phonon rates are sampled at random, so the lifetime and share of a mode that is scattered mostly that way can be far off.", "It would be 26% higher without four-phonon scattering, the same with one isotope of each element, and the same by relaxation times, which treat every collision as resisting the flow. Tunnelling between modes gives 40% of it, or 0.73 W/(m K), which is left out of the shares of the heat above. Our own correction for the longest sound waves, which phono3py's mesh samples poorly, gives 8% of the conductivity. In grains of 100 nm, whose walls scatter every phonon, it is 1.70 W/(m K), or 93% as much. That includes 0.73 W/(m K) of tunnelling, which was calculated again with the walls' scattering added to the modes' widths. Of the heat in those grains, tunnelling aside, half is carried below 93 cm⁻¹ and nine tenths below 734, and the lowest three branches carry 52%. With tunnelling, the conductivity within such a grain is 1.34 W/(m K) along a, 1.94 along b and 1.90 along c. Tunnelling isn't calculated again for the mean values without four-phonon scattering and with one isotope of each element, but is held at 0.73 W/(m K).", "By the fitted force constants, the lowest optical mode at Γ is 92 cm⁻¹, moving the atoms mostly along b, with 71% of its kinetic energy on Fe and 23% on Nb; and the lowest mode of the waves that double the cell, at q = (0, 0, 1/2), is 44 cm⁻¹, moving the atoms mostly along a, with 45% of its kinetic energy on Nb, 31% on Fe and 16% on O. A mode can be low because its atoms are heavy, so these shares needn't show which atom is held most loosely.", "At 600 K its phonons are strongly damped. Heat then also shifts their frequencies, which is left out, and can change the value by a third or more.", "A separate calculation of its harmonic spectrum, by frozen waves, found no imaginary mode at its own wavevectors.", "The remaining notes are on the crystal's structure and ground state.", "The crystal's relaxation began in space group P-1 with 12 atoms in the primitive cell, and ended within 0.03 Å of the higher symmetry of space group P2_1/m."]}, "run_times": {"this_property": ["Drawing of randomly displaced supercells: 2 s on 4 vCPUs (Intel Xeon).", "r²SCAN+U single point, 62 runs (spin-polarised): from 16 s (72 atoms, 4 k-points) to 4.6 min (120 atoms, 2×2×2 k-mesh) on 16 vCPUs, summing to 81 min.", "PBEsol+U single point, 2 runs (24 atoms, 36 k-points, spin-polarised): 5 to 9 s each on 16 vCPUs.", "PBEsol+U single point, 2 runs (24 atoms, 20 k-points, spin-polarised, light settings): 15 s each on 4 vCPUs (Intel Xeon).", "PBEsol+U search for the lowest filling of the orbitals, 2 runs (24 atoms, 8 k-points, spin-polarised, light settings): 22 s to 1.9 min each on 4 vCPUs (Intel Xeon).", "PBEsol+U relaxation, 2 runs (24 atoms, spin-polarised): 34 s (144 k-points, 2 steps) and 47 s (36 k-points, 9 steps) on 16 vCPUs (Intel Xeon).", "PBEsol+U single point with band energies, 2 runs (24 atoms, 144 k-points, spin-polarised): 15 s (bands at 64 k-points) and 67 s (bands at 141 k-points) on 16 vCPUs.", "PBEsol+U DFPT permittivity and Born charges with their ground state (24 atoms, 48 k-points, 192-point k-mesh for the field's response in a reduced basis, spin-polarised): 4.6 min on 32 vCPUs (Intel Xeon).", "phono3py and FourPhonon, phonon Boltzmann transport with three-phonon scattering and randomly sampled four-phonon processes, after a fit of force constants to given forces (12 atoms, 637 three-phonon q-points): 3.9 min on 16 vCPUs (Intel Xeon).", "Together these used 26 vCPU-hours."]}}